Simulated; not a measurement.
{"series": "Core levels after adsorption of SiMe3F on the metals, nitrides and oxides that meet in selective deposition", "what_changes": "the surface", "about": "These values are gathered from the members' own records, and the series may have further members that aren't given here. A pair of members is compared in the methods that have both. The methods disagree on it if two put it in opposite orders, each by more than any stated margin, and it's otherwise too close to tell if one is within that margin. Signs are counted likewise. A percentage is null where the mean size is within the margin. Agreement between methods doesn't show that they're right.", "quantities": [{"quantity": "Si 2p3/2 binding energy from the Fermi level, in eV", "methods_and_checks": ["Plane-wave PAW DFT in VASP 6.6.1, as the difference of total energies with and without a core hole, corrected on a surface for the hole's periodic images. Each functional takes the same structure, which r²SCAN+rVV10 in our DFT code relaxed, mostly from a learned potential's proposal. Each element's binding energies are tied to one measured line, so the functionals' agreement on their size shows little, and it's their changes between members that test them. The runs have a frozen core, and on our test molecules r²SCAN's 2p shifts of Al, Si, P and S were on average 6 to 7% larger than all-electron PySCF's, by up to 0.6 eV, and some metals' were off by as large a share or more. A small shift whose initial- and final-state parts nearly cancel can be off by a larger one. A member with unlike atoms of an element gives the sort that its note names. Unless the quantity names an element, that atom can be of another element from one member to the next, as the one that binds comes first. Outside metals each face has its own zero, its vacuum level, so a change of binding energy between faces includes that of their potentials, and spectra wouldn't show it as it stands. Members can differ in their site and coverage, and their own records have the known errors."], "members": [{"member": "bare Ru(0001)", "note": "2p3/2 of Si in SiMe3F, bonded to F and 3 C; its own record has a doubt; its sort is unchecked against measurements. With a hole in every cell the work function is under 2 eV, so the species probably draws too many electrons.", "r²SCAN": 101.56, "RPBE": 101.48, "PBEsol": 101.31}, {"member": "Ru(0001), with a quarter layer of O in hcp hollows (2×2)", "note": "2p3/2 of Si in SiMe3F, bonded to F and 3 C; its own record has a doubt; its sort is unchecked against measurements. With a hole in every cell the work function is under 2 eV, so the species probably draws too many electrons.", "r²SCAN": 101.63, "RPBE": 101.6, "PBEsol": 101.45}, {"member": "bare Mo(110)", "note": "2p3/2 of Si in SiMe3F, bonded to F and 3 C; its own record has a doubt; its sort is unchecked against measurements. With a hole in every cell the work function is under 2 eV, so the species probably draws too many electrons.", "r²SCAN": 102.02, "RPBE": 101.93, "PBEsol": 101.81}], "agreement": {"margin": 0.1, "all methods": {"on_each_member's_sign": {"agree": 3, "disagree": 0}, "on_each_pair's_order": {"agree": 2, "disagree": 0, "too_close_to_tell": 1}}, "RPBE against r²SCAN": {"on_each_member's_sign": {"agree": 3, "disagree": 0}, "on_each_pair's_order": {"agree": 2, "disagree": 0, "too_close_to_tell": 1}, "mean_difference": -0.0667, "mean_absolute_difference_as_percent_of_the_mean_size": 0.1, "mean_absolute_difference_in_changes_between_members_as_percent_of_their_mean_size": 13.0}, "PBEsol against r²SCAN": {"on_each_member's_sign": {"agree": 3, "disagree": 0}, "on_each_pair's_order": {"agree": 2, "disagree": 0, "too_close_to_tell": 1}, "mean_difference": -0.213, "mean_absolute_difference_as_percent_of_the_mean_size": 0.2, "mean_absolute_difference_in_changes_between_members_as_percent_of_their_mean_size": 15.2}}}, {"quantity": "shift from free SiMe3F's Si bonded to F and 3 C, in eV", "methods_and_checks": ["Plane-wave PAW DFT in VASP 6.6.1, as the difference of total energies with and without a core hole, corrected on a surface for the hole's periodic images. Each functional takes the same structure, which r²SCAN+rVV10 in our DFT code relaxed, mostly from a learned potential's proposal. Each element's binding energies are tied to one measured line, so the functionals' agreement on their size shows little, and it's their changes between members that test them. The runs have a frozen core, and on our test molecules r²SCAN's 2p shifts of Al, Si, P and S were on average 6 to 7% larger than all-electron PySCF's, by up to 0.6 eV, and some metals' were off by as large a share or more. A small shift whose initial- and final-state parts nearly cancel can be off by a larger one. A member with unlike atoms of an element gives the sort that its note names. Unless the quantity names an element, that atom can be of another element from one member to the next, as the one that binds comes first. Outside metals each face has its own zero, its vacuum level, so a change of binding energy between faces includes that of their potentials, and spectra wouldn't show it as it stands. Members can differ in their site and coverage, and their own records have the known errors."], "members": [{"member": "bare Ru(0001)", "note": "2p3/2 of Si in SiMe3F, bonded to F and 3 C; counted from free SiMe3F's Si bonded to F and 3 C; its own record has a doubt; its sort is unchecked against measurements. With a hole in every cell the work function is under 2 eV, so the species probably draws too many electrons.", "r²SCAN": -0.44, "RPBE": -0.6, "PBEsol": -0.53}, {"member": "Ru(0001), with a quarter layer of O in hcp hollows (2×2)", "note": "2p3/2 of Si in SiMe3F, bonded to F and 3 C; counted from free SiMe3F's Si bonded to F and 3 C; its own record has a doubt; its sort is unchecked against measurements. With a hole in every cell the work function is under 2 eV, so the species probably draws too many electrons.", "r²SCAN": -0.21, "RPBE": -0.32, "PBEsol": -0.27}, {"member": "bare Mo(110)", "note": "2p3/2 of Si in SiMe3F, bonded to F and 3 C; counted from free SiMe3F's Si bonded to F and 3 C; its own record has a doubt; its sort is unchecked against measurements. With a hole in every cell the work function is under 2 eV, so the species probably draws too many electrons.", "r²SCAN": -0.4, "RPBE": -0.57, "PBEsol": -0.46}, {"member": "hydroxylated monoclinic HfO₂(-111), with 2.3 terminal OH and 2.3 bridging OH per nm²", "note": "2p3/2 of Si in SiMe3F, bonded to F and 3 C; counted from free SiMe3F's Si bonded to F and 3 C; its sort is unchecked against measurements", "r²SCAN": 0.04, "HSE06": 0.06, "PBEsol": -0.03}, {"member": "amorphous SiO₂ with 4.1 OH per nm²", "note": "2p3/2 of Si in SiMe3F (which has no bond to the surface), bonded to F and 3 C; counted from free SiMe3F's Si bonded to F and 3 C; its sort is unchecked against measurements", "r²SCAN": -0.46, "HSE06": -0.47, "PBEsol": -0.52}], "agreement": {"margin": 0.1, "all methods": {"on_each_member's_sign": {"agree": 4, "disagree": 0, "too_close_to_tell": 1}, "on_each_pair's_order": {"agree": 7, "disagree": 0, "too_close_to_tell": 3}}, "PBEsol against r²SCAN": {"on_each_member's_sign": {"agree": 4, "disagree": 0, "too_close_to_tell": 1}, "on_each_pair's_order": {"agree": 7, "disagree": 0, "too_close_to_tell": 3}, "mean_difference": -0.068, "mean_absolute_difference_as_percent_of_the_mean_size": 21.9, "mean_absolute_difference_in_changes_between_members_as_percent_of_their_mean_size": 5.7}, "RPBE against r²SCAN": {"on_each_member's_sign": {"agree": 3, "disagree": 0}, "on_each_pair's_order": {"agree": 2, "disagree": 0, "too_close_to_tell": 1}, "mean_difference": -0.147, "mean_absolute_difference_as_percent_of_the_mean_size": 41.9, "mean_absolute_difference_in_changes_between_members_as_percent_of_their_mean_size": 26.1}, "HSE06 against r²SCAN": {"on_each_member's_sign": {"agree": 1, "disagree": 0, "too_close_to_tell": 1}, "on_each_pair's_order": {"agree": 1, "disagree": 0}, "mean_difference": 0.005, "mean_absolute_difference_as_percent_of_the_mean_size": 6.0, "mean_absolute_difference_in_changes_between_members_as_percent_of_their_mean_size": 6.0}}}, {"quantity": "F 1s binding energy from the Fermi level, in eV", "methods_and_checks": ["Plane-wave PAW DFT in VASP 6.6.1, as the difference of total energies with and without a core hole, corrected on a surface for the hole's periodic images. Each functional takes the same structure, which r²SCAN+rVV10 in our DFT code relaxed, mostly from a learned potential's proposal. Each element's binding energies are tied to one measured line, so the functionals' agreement on their size shows little, and it's their changes between members that test them. The runs have a frozen core, and on our test molecules r²SCAN's 2p shifts of Al, Si, P and S were on average 6 to 7% larger than all-electron PySCF's, by up to 0.6 eV, and some metals' were off by as large a share or more. A small shift whose initial- and final-state parts nearly cancel can be off by a larger one. A member with unlike atoms of an element gives the sort that its note names. Unless the quantity names an element, that atom can be of another element from one member to the next, as the one that binds comes first. Outside metals each face has its own zero, its vacuum level, so a change of binding energy between faces includes that of their potentials, and spectra wouldn't show it as it stands. Members can differ in their site and coverage, and their own records have the known errors."], "members": [{"member": "bare Ru(0001)", "note": "1s of F in SiMe3F, bonded to Si, and to Ru of the surface; its sort is unchecked against measurements", "r²SCAN": 686.01, "RPBE": 685.87, "PBEsol": 685.82}, {"member": "Ru(0001), with a quarter layer of O in hcp hollows (2×2)", "note": "1s of F in SiMe3F, bonded to Si, and to Ru of the surface; its sort is unchecked against measurements", "r²SCAN": 686.14, "RPBE": 686.04, "PBEsol": 686.01}, {"member": "bare Mo(110)", "note": "1s of F in SiMe3F, bonded to Si, and to Mo of the surface; its sort is unchecked against measurements", "r²SCAN": 686.59, "RPBE": 686.45, "PBEsol": 686.45}], "agreement": {"margin": 0.1, "all methods": {"on_each_member's_sign": {"agree": 3, "disagree": 0}, "on_each_pair's_order": {"agree": 3, "disagree": 0}}, "RPBE against r²SCAN": {"on_each_member's_sign": {"agree": 3, "disagree": 0}, "on_each_pair's_order": {"agree": 3, "disagree": 0}, "mean_difference": -0.127, "mean_absolute_difference_as_percent_of_the_mean_size": 0.0, "mean_absolute_difference_in_changes_between_members_as_percent_of_their_mean_size": 6.9}, "PBEsol against r²SCAN": {"on_each_member's_sign": {"agree": 3, "disagree": 0}, "on_each_pair's_order": {"agree": 3, "disagree": 0}, "mean_difference": -0.153, "mean_absolute_difference_as_percent_of_the_mean_size": 0.0, "mean_absolute_difference_in_changes_between_members_as_percent_of_their_mean_size": 10.3}}}, {"quantity": "shift from free SiMe3F's F bonded to Si, in eV", "methods_and_checks": ["Plane-wave PAW DFT in VASP 6.6.1, as the difference of total energies with and without a core hole, corrected on a surface for the hole's periodic images. Each functional takes the same structure, which r²SCAN+rVV10 in our DFT code relaxed, mostly from a learned potential's proposal. Each element's binding energies are tied to one measured line, so the functionals' agreement on their size shows little, and it's their changes between members that test them. The runs have a frozen core, and on our test molecules r²SCAN's 2p shifts of Al, Si, P and S were on average 6 to 7% larger than all-electron PySCF's, by up to 0.6 eV, and some metals' were off by as large a share or more. A small shift whose initial- and final-state parts nearly cancel can be off by a larger one. A member with unlike atoms of an element gives the sort that its note names. Unless the quantity names an element, that atom can be of another element from one member to the next, as the one that binds comes first. Outside metals each face has its own zero, its vacuum level, so a change of binding energy between faces includes that of their potentials, and spectra wouldn't show it as it stands. Members can differ in their site and coverage, and their own records have the known errors."], "members": [{"member": "bare Ru(0001)", "note": "1s of F in SiMe3F, bonded to Si, and to Ru of the surface; counted from free SiMe3F's F bonded to Si; its sort is unchecked against measurements", "r²SCAN": -0.81, "RPBE": -0.98, "PBEsol": -0.85}, {"member": "Ru(0001), with a quarter layer of O in hcp hollows (2×2)", "note": "1s of F in SiMe3F, bonded to Si, and to Ru of the surface; counted from free SiMe3F's F bonded to Si; its sort is unchecked against measurements", "r²SCAN": -0.51, "RPBE": -0.66, "PBEsol": -0.53}, {"member": "bare Mo(110)", "note": "1s of F in SiMe3F, bonded to Si, and to Mo of the surface; counted from free SiMe3F's F bonded to Si; its sort is unchecked against measurements", "r²SCAN": -0.64, "RPBE": -0.82, "PBEsol": -0.65}, {"member": "hydroxylated monoclinic HfO₂(-111), with 2.3 terminal OH and 2.3 bridging OH per nm²", "note": "1s of F in SiMe3F, bonded to Si, and to Hf of the surface; counted from free SiMe3F's F bonded to Si; its sort is unchecked against measurements", "r²SCAN": 0.37, "HSE06": 0.38, "PBEsol": 0.26}, {"member": "amorphous SiO₂ with 4.1 OH per nm²", "note": "1s of F in SiMe3F (which has no bond to the surface), bonded to Si; counted from free SiMe3F's F bonded to Si; its sort is unchecked against measurements", "r²SCAN": -0.16, "HSE06": -0.18, "PBEsol": -0.24}], "agreement": {"margin": 0.1, "all methods": {"on_each_member's_sign": {"agree": 5, "disagree": 0}, "on_each_pair's_order": {"agree": 10, "disagree": 0}}, "PBEsol against r²SCAN": {"on_each_member's_sign": {"agree": 5, "disagree": 0}, "on_each_pair's_order": {"agree": 10, "disagree": 0}, "mean_difference": -0.052, "mean_absolute_difference_as_percent_of_the_mean_size": 10.4, "mean_absolute_difference_in_changes_between_members_as_percent_of_their_mean_size": 9.2}, "RPBE against r²SCAN": {"on_each_member's_sign": {"agree": 3, "disagree": 0}, "on_each_pair's_order": {"agree": 3, "disagree": 0}, "mean_difference": -0.167, "mean_absolute_difference_as_percent_of_the_mean_size": 25.5, "mean_absolute_difference_in_changes_between_members_as_percent_of_their_mean_size": 10.0}, "HSE06 against r²SCAN": {"on_each_member's_sign": {"agree": 2, "disagree": 0}, "on_each_pair's_order": {"agree": 1, "disagree": 0}, "mean_difference": -0.005, "mean_absolute_difference_as_percent_of_the_mean_size": 5.7, "mean_absolute_difference_in_changes_between_members_as_percent_of_their_mean_size": 5.7}}}, {"quantity": "C 1s binding energy from the Fermi level, in eV", "methods_and_checks": ["Plane-wave PAW DFT in VASP 6.6.1, as the difference of total energies with and without a core hole, corrected on a surface for the hole's periodic images. Each functional takes the same structure, which r²SCAN+rVV10 in our DFT code relaxed, mostly from a learned potential's proposal. Each element's binding energies are tied to one measured line, so the functionals' agreement on their size shows little, and it's their changes between members that test them. The runs have a frozen core, and on our test molecules r²SCAN's 2p shifts of Al, Si, P and S were on average 6 to 7% larger than all-electron PySCF's, by up to 0.6 eV, and some metals' were off by as large a share or more. A small shift whose initial- and final-state parts nearly cancel can be off by a larger one. A member with unlike atoms of an element gives the sort that its note names. Unless the quantity names an element, that atom can be of another element from one member to the next, as the one that binds comes first. Outside metals each face has its own zero, its vacuum level, so a change of binding energy between faces includes that of their potentials, and spectra wouldn't show it as it stands. Members can differ in their site and coverage, and their own records have the known errors."], "members": [{"member": "bare Ru(0001)", "note": "1s of C in SiMe3F, bonded to 3 H and Si; its sort is unchecked against measurements", "r²SCAN": 284.1, "RPBE": 284.13, "PBEsol": 283.98}, {"member": "Ru(0001), with a quarter layer of O in hcp hollows (2×2)", "note": "1s of C in SiMe3F, bonded to 3 H and Si; its own record has a doubt; its sort is unchecked against measurements. With a hole in every cell the work function is under 2 eV, so the species probably draws too many electrons.", "r²SCAN": 284.36, "RPBE": 284.48, "PBEsol": 284.3}, {"member": "bare Mo(110)", "note": "1s of C in SiMe3F, bonded to 3 H and Si; its own record has a doubt; its sort is unchecked against measurements. With a hole in every cell the work function is under 2 eV, so the species probably draws too many electrons.", "r²SCAN": 284.52, "RPBE": 284.54, "PBEsol": 284.45}], "agreement": {"margin": 0.1, "all methods": {"on_each_member's_sign": {"agree": 3, "disagree": 0}, "on_each_pair's_order": {"agree": 2, "disagree": 0, "too_close_to_tell": 1}}, "RPBE against r²SCAN": {"on_each_member's_sign": {"agree": 3, "disagree": 0}, "on_each_pair's_order": {"agree": 2, "disagree": 0, "too_close_to_tell": 1}, "mean_difference": 0.0567, "mean_absolute_difference_as_percent_of_the_mean_size": 0.0, "mean_absolute_difference_in_changes_between_members_as_percent_of_their_mean_size": 23.8}, "PBEsol against r²SCAN": {"on_each_member's_sign": {"agree": 3, "disagree": 0}, "on_each_pair's_order": {"agree": 3, "disagree": 0}, "mean_difference": -0.0833, "mean_absolute_difference_as_percent_of_the_mean_size": 0.0, "mean_absolute_difference_in_changes_between_members_as_percent_of_their_mean_size": 14.3}}}, {"quantity": "shift from free SiMe3F's C bonded to 3 H and Si, in eV", "methods_and_checks": ["Plane-wave PAW DFT in VASP 6.6.1, as the difference of total energies with and without a core hole, corrected on a surface for the hole's periodic images. Each functional takes the same structure, which r²SCAN+rVV10 in our DFT code relaxed, mostly from a learned potential's proposal. Each element's binding energies are tied to one measured line, so the functionals' agreement on their size shows little, and it's their changes between members that test them. The runs have a frozen core, and on our test molecules r²SCAN's 2p shifts of Al, Si, P and S were on average 6 to 7% larger than all-electron PySCF's, by up to 0.6 eV, and some metals' were off by as large a share or more. A small shift whose initial- and final-state parts nearly cancel can be off by a larger one. A member with unlike atoms of an element gives the sort that its note names. Unless the quantity names an element, that atom can be of another element from one member to the next, as the one that binds comes first. Outside metals each face has its own zero, its vacuum level, so a change of binding energy between faces includes that of their potentials, and spectra wouldn't show it as it stands. Members can differ in their site and coverage, and their own records have the known errors."], "members": [{"member": "bare Ru(0001)", "note": "1s of C in SiMe3F, bonded to 3 H and Si; counted from free SiMe3F's C bonded to 3 H and Si; its sort is unchecked against measurements", "r²SCAN": -0.98, "RPBE": -1.1, "PBEsol": -1.03}, {"member": "Ru(0001), with a quarter layer of O in hcp hollows (2×2)", "note": "1s of C in SiMe3F, bonded to 3 H and Si; counted from free SiMe3F's C bonded to 3 H and Si; its own record has a doubt; its sort is unchecked against measurements. With a hole in every cell the work function is under 2 eV, so the species probably draws too many electrons.", "r²SCAN": -0.56, "RPBE": -0.6, "PBEsol": -0.58}, {"member": "bare Mo(110)", "note": "1s of C in SiMe3F, bonded to 3 H and Si; counted from free SiMe3F's C bonded to 3 H and Si; its own record has a doubt; its sort is unchecked against measurements. With a hole in every cell the work function is under 2 eV, so the species probably draws too many electrons.", "r²SCAN": -0.98, "RPBE": -1.11, "PBEsol": -1.0}, {"member": "hydroxylated monoclinic HfO₂(-111), with 2.3 terminal OH and 2.3 bridging OH per nm²", "note": "1s of C in SiMe3F, bonded to 3 H and Si; counted from free SiMe3F's C bonded to 3 H and Si; its sort is unchecked against measurements", "r²SCAN": -0.09, "HSE06": -0.08, "PBEsol": -0.15}, {"member": "amorphous SiO₂ with 4.1 OH per nm²", "note": "1s of C in SiMe3F (which has no bond to the surface), bonded to 3 H and Si; counted from free SiMe3F's C bonded to 3 H and Si; its sort is unchecked against measurements", "r²SCAN": -0.8, "HSE06": -0.81, "PBEsol": -0.86}], "agreement": {"margin": 0.1, "all methods": {"on_each_member's_sign": {"agree": 4, "disagree": 0, "too_close_to_tell": 1}, "on_each_pair's_order": {"agree": 9, "disagree": 0, "too_close_to_tell": 1}}, "PBEsol against r²SCAN": {"on_each_member's_sign": {"agree": 4, "disagree": 0, "too_close_to_tell": 1}, "on_each_pair's_order": {"agree": 9, "disagree": 0, "too_close_to_tell": 1}, "mean_difference": -0.042, "mean_absolute_difference_as_percent_of_the_mean_size": 6.2, "mean_absolute_difference_in_changes_between_members_as_percent_of_their_mean_size": 5.5}, "RPBE against r²SCAN": {"on_each_member's_sign": {"agree": 3, "disagree": 0}, "on_each_pair's_order": {"agree": 2, "disagree": 0, "too_close_to_tell": 1}, "mean_difference": -0.0967, "mean_absolute_difference_as_percent_of_the_mean_size": 11.5, "mean_absolute_difference_in_changes_between_members_as_percent_of_their_mean_size": 21.4}, "HSE06 against r²SCAN": {"on_each_member's_sign": {"agree": 1, "disagree": 0, "too_close_to_tell": 1}, "on_each_pair's_order": {"agree": 1, "disagree": 0}, "mean_difference": 0.0, "mean_absolute_difference_as_percent_of_the_mean_size": 2.2, "mean_absolute_difference_in_changes_between_members_as_percent_of_their_mean_size": 2.8}}}, {"quantity": "shift from the substrate's own line, of a surface atom that the species has changed, in eV", "methods_and_checks": ["Plane-wave PAW DFT in VASP 6.6.1, as the difference of total energies with and without a core hole, corrected on a surface for the hole's periodic images. Each functional takes the same structure, which r²SCAN+rVV10 in our DFT code relaxed, mostly from a learned potential's proposal. Each element's binding energies are tied to one measured line, so the functionals' agreement on their size shows little, and it's their changes between members that test them. The runs have a frozen core, and on our test molecules r²SCAN's 2p shifts of Al, Si, P and S were on average 6 to 7% larger than all-electron PySCF's, by up to 0.6 eV, and some metals' were off by as large a share or more. A small shift whose initial- and final-state parts nearly cancel can be off by a larger one. A member with unlike atoms of an element gives the sort that its note names. Unless the quantity names an element, that atom can be of another element from one member to the next, as the one that binds comes first. Outside metals each face has its own zero, its vacuum level, so a change of binding energy between faces includes that of their potentials, and spectra wouldn't show it as it stands. Members can differ in their site and coverage, and their own records have the known errors."], "members": [{"member": "bare Ru(0001)", "note": "3d5/2 of surface Ru bonded to 9 Ru, and to F of the species; its sort is unchecked against measurements", "r²SCAN": -0.26, "RPBE": -0.27, "PBEsol": -0.23}, {"member": "Ru(0001), with a quarter layer of O in hcp hollows (2×2)", "note": "3d5/2 of surface Ru bonded to 9 Ru, and to F of the species; its sort is unchecked against measurements", "r²SCAN": -0.36, "RPBE": -0.35, "PBEsol": -0.3}, {"member": "bare Mo(110)", "note": "3d5/2 of surface Mo bonded to 10 Mo, and to F of the species; its sort is unchecked against measurements", "r²SCAN": -0.05, "RPBE": -0.08, "PBEsol": -0.07}, {"member": "hydroxylated monoclinic HfO₂(-111), with 2.3 terminal OH and 2.3 bridging OH per nm²", "note": "4f7/2 of surface Hf bonded to 6 O, and to F of the species; its sort is unchecked against measurements", "r²SCAN": 0.36, "HSE06": 0.39, "PBEsol": 0.34}], "agreement": {"margin": 0.1, "all methods": {"on_each_member's_sign": {"agree": 3, "disagree": 0, "too_close_to_tell": 1}, "on_each_pair's_order": {"agree": 5, "disagree": 0, "too_close_to_tell": 1}}, "PBEsol against r²SCAN": {"on_each_member's_sign": {"agree": 3, "disagree": 0, "too_close_to_tell": 1}, "on_each_pair's_order": {"agree": 5, "disagree": 0, "too_close_to_tell": 1}, "mean_difference": 0.0125, "mean_absolute_difference_as_percent_of_the_mean_size": 12.6, "mean_absolute_difference_in_changes_between_members_as_percent_of_their_mean_size": 12.2}, "RPBE against r²SCAN": {"on_each_member's_sign": {"agree": 2, "disagree": 0, "too_close_to_tell": 1}, "on_each_pair's_order": {"agree": 2, "disagree": 0, "too_close_to_tell": 1}, "mean_difference": -0.01, "mean_absolute_difference_as_percent_of_the_mean_size": 7.5, "mean_absolute_difference_in_changes_between_members_as_percent_of_their_mean_size": 12.9}}}, {"quantity": "Si 2p3/2 binding energy from the clean face's vacuum level, in eV", "methods_and_checks": ["Plane-wave PAW DFT in VASP 6.6.1, as the difference of total energies with and without a core hole, corrected on a surface for the hole's periodic images. Each functional takes the same structure, which r²SCAN+rVV10 in our DFT code relaxed, mostly from a learned potential's proposal. Each element's binding energies are tied to one measured line, so the functionals' agreement on their size shows little, and it's their changes between members that test them. The runs have a frozen core, and on our test molecules r²SCAN's 2p shifts of Al, Si, P and S were on average 6 to 7% larger than all-electron PySCF's, by up to 0.6 eV, and some metals' were off by as large a share or more. A small shift whose initial- and final-state parts nearly cancel can be off by a larger one. A member with unlike atoms of an element gives the sort that its note names. Unless the quantity names an element, that atom can be of another element from one member to the next, as the one that binds comes first. Outside metals each face has its own zero, its vacuum level, so a change of binding energy between faces includes that of their potentials, and spectra wouldn't show it as it stands. Members can differ in their site and coverage, and their own records have the known errors."], "members": [{"member": "hydroxylated monoclinic HfO₂(-111), with 2.3 terminal OH and 2.3 bridging OH per nm²", "note": "2p3/2 of Si in SiMe3F, bonded to F and 3 C; its sort is unchecked against measurements", "r²SCAN": 107.1, "HSE06": 107.15, "PBEsol": 106.99}, {"member": "amorphous SiO₂ with 4.1 OH per nm²", "note": "2p3/2 of Si in SiMe3F (which has no bond to the surface), bonded to F and 3 C; its sort is unchecked against measurements", "r²SCAN": 106.59, "HSE06": 106.62, "PBEsol": 106.5}], "agreement": {"margin": 0.1, "all methods": {"on_each_member's_sign": {"agree": 2, "disagree": 0}, "on_each_pair's_order": {"agree": 1, "disagree": 0}}, "HSE06 against r²SCAN": {"on_each_member's_sign": {"agree": 2, "disagree": 0}, "on_each_pair's_order": {"agree": 1, "disagree": 0}, "mean_difference": 0.04, "mean_absolute_difference_as_percent_of_the_mean_size": 0.0, "mean_absolute_difference_in_changes_between_members_as_percent_of_their_mean_size": 3.9}, "PBEsol against r²SCAN": {"on_each_member's_sign": {"agree": 2, "disagree": 0}, "on_each_pair's_order": {"agree": 1, "disagree": 0}, "mean_difference": -0.1, "mean_absolute_difference_as_percent_of_the_mean_size": 0.1, "mean_absolute_difference_in_changes_between_members_as_percent_of_their_mean_size": 3.9}}}, {"quantity": "F 1s binding energy from the clean face's vacuum level, in eV", "methods_and_checks": ["Plane-wave PAW DFT in VASP 6.6.1, as the difference of total energies with and without a core hole, corrected on a surface for the hole's periodic images. Each functional takes the same structure, which r²SCAN+rVV10 in our DFT code relaxed, mostly from a learned potential's proposal. Each element's binding energies are tied to one measured line, so the functionals' agreement on their size shows little, and it's their changes between members that test them. The runs have a frozen core, and on our test molecules r²SCAN's 2p shifts of Al, Si, P and S were on average 6 to 7% larger than all-electron PySCF's, by up to 0.6 eV, and some metals' were off by as large a share or more. A small shift whose initial- and final-state parts nearly cancel can be off by a larger one. A member with unlike atoms of an element gives the sort that its note names. Unless the quantity names an element, that atom can be of another element from one member to the next, as the one that binds comes first. Outside metals each face has its own zero, its vacuum level, so a change of binding energy between faces includes that of their potentials, and spectra wouldn't show it as it stands. Members can differ in their site and coverage, and their own records have the known errors."], "members": [{"member": "hydroxylated monoclinic HfO₂(-111), with 2.3 terminal OH and 2.3 bridging OH per nm²", "note": "1s of F in SiMe3F, bonded to Si, and to Hf of the surface; its sort is unchecked against measurements", "r²SCAN": 692.24, "HSE06": 692.16, "PBEsol": 692.1}, {"member": "amorphous SiO₂ with 4.1 OH per nm²", "note": "1s of F in SiMe3F (which has no bond to the surface), bonded to Si; its sort is unchecked against measurements", "r²SCAN": 691.7, "HSE06": 691.6, "PBEsol": 691.6}], "agreement": {"margin": 0.1, "all methods": {"on_each_member's_sign": {"agree": 2, "disagree": 0}, "on_each_pair's_order": {"agree": 1, "disagree": 0}}, "HSE06 against r²SCAN": {"on_each_member's_sign": {"agree": 2, "disagree": 0}, "on_each_pair's_order": {"agree": 1, "disagree": 0}, "mean_difference": -0.09, "mean_absolute_difference_as_percent_of_the_mean_size": 0.0, "mean_absolute_difference_in_changes_between_members_as_percent_of_their_mean_size": 3.7}, "PBEsol against r²SCAN": {"on_each_member's_sign": {"agree": 2, "disagree": 0}, "on_each_pair's_order": {"agree": 1, "disagree": 0}, "mean_difference": -0.12, "mean_absolute_difference_as_percent_of_the_mean_size": 0.0, "mean_absolute_difference_in_changes_between_members_as_percent_of_their_mean_size": 7.4}}}, {"quantity": "C 1s binding energy from the clean face's vacuum level, in eV", "methods_and_checks": ["Plane-wave PAW DFT in VASP 6.6.1, as the difference of total energies with and without a core hole, corrected on a surface for the hole's periodic images. Each functional takes the same structure, which r²SCAN+rVV10 in our DFT code relaxed, mostly from a learned potential's proposal. Each element's binding energies are tied to one measured line, so the functionals' agreement on their size shows little, and it's their changes between members that test them. The runs have a frozen core, and on our test molecules r²SCAN's 2p shifts of Al, Si, P and S were on average 6 to 7% larger than all-electron PySCF's, by up to 0.6 eV, and some metals' were off by as large a share or more. A small shift whose initial- and final-state parts nearly cancel can be off by a larger one. A member with unlike atoms of an element gives the sort that its note names. Unless the quantity names an element, that atom can be of another element from one member to the next, as the one that binds comes first. Outside metals each face has its own zero, its vacuum level, so a change of binding energy between faces includes that of their potentials, and spectra wouldn't show it as it stands. Members can differ in their site and coverage, and their own records have the known errors."], "members": [{"member": "hydroxylated monoclinic HfO₂(-111), with 2.3 terminal OH and 2.3 bridging OH per nm²", "note": "1s of C in SiMe3F, bonded to 3 H and Si; its sort is unchecked against measurements", "r²SCAN": 290.04, "HSE06": 290.08, "PBEsol": 290.04}, {"member": "amorphous SiO₂ with 4.1 OH per nm²", "note": "1s of C in SiMe3F (which has no bond to the surface), bonded to 3 H and Si; its sort is unchecked against measurements", "r²SCAN": 289.33, "HSE06": 289.35, "PBEsol": 289.32}], "agreement": {"margin": 0.1, "all methods": {"on_each_member's_sign": {"agree": 2, "disagree": 0}, "on_each_pair's_order": {"agree": 1, "disagree": 0}}, "HSE06 against r²SCAN": {"on_each_member's_sign": {"agree": 2, "disagree": 0}, "on_each_pair's_order": {"agree": 1, "disagree": 0}, "mean_difference": 0.03, "mean_absolute_difference_as_percent_of_the_mean_size": 0.0, "mean_absolute_difference_in_changes_between_members_as_percent_of_their_mean_size": 2.8}, "PBEsol against r²SCAN": {"on_each_member's_sign": {"agree": 2, "disagree": 0}, "on_each_pair's_order": {"agree": 1, "disagree": 0}, "mean_difference": -0.005, "mean_absolute_difference_as_percent_of_the_mean_size": 0.0, "mean_absolute_difference_in_changes_between_members_as_percent_of_their_mean_size": 1.4}}}]}